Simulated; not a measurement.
{"material": "amorphous Si₆₀Mg₄₀ oxide", "nominal_atomic_percent": {"Mg": 15.38, "O": 61.54, "Si": 23.08}, "how_its_cells_were_made": "The learned potential PET-MAD-S 1.6 cooled 6 melts of about 100 atoms (starting temperature 3600 to 4300 K) at 80 to 94 K/ps, with its pressure corrected to DFT's, to 45% of their starting temperature, and then to 300 K in a few ps. VASP, in r²SCAN+rVV10 without spin, then relaxed each glass's atoms and volume at 0 K. Springs kept the hot anions from pairing. So fast a quench leaves more disorder than a real glass has, and the composition may really crystallise or unmix.", "cell": "Number 5 of 6. One cell's values scatter about the glass's.", "atoms_in_the_cell": {"Mg": 16, "O": 62, "Si": 23}, "structure": {"method": "A learned potential's quench, last relaxed in r²SCAN+rVV10 by our DFT code.", "cubic_cell_side_angstrom": 10.79, "positions_angstrom": {"Mg": [[5.34, 9.85, 9.41], [10.71, 0.86, 3.05], [5.3, 4.86, 7.66], [9.56, 8.68, 3.91], [6.89, 4.47, 4.76], [0.18, 4.28, 2.01], [2.95, 5.03, 10.04], [9.1, 0.08, 6.61], [0.68, 6.56, 4.81], [10.21, 1.84, 10.27], [7.81, 3.81, 8.82], [1.88, 4.24, 6.9], [0.89, 9.35, 8.66], [7.26, 8.69, 0.63], [9.99, 3.13, 4.87], [4.45, 7.5, 0.22]], "O": [[6.01, 8.19, 4.09], [3.72, 3.81, 7.38], [0.51, 1.01, 8.89], [3.34, 1.82, 3.27], [4.52, 10.36, 3.72], [5.91, 7.98, 9.71], [1.17, 5.97, 2.92], [9.17, 1.4, 4.1], [8.78, 9.12, 5.71], [3.86, 1.66, 8.87], [4.58, 7.64, 6.98], [6.8, 5.51, 8.8], [9.43, 4.27, 3.26], [6.56, 0.62, 8.39], [3.73, 6.05, 3.55], [1.15, 10.4, 6.87], [10.61, 3.78, 0.01], [7.03, 10.73, 3.85], [4.04, 3.66, 10.63], [3.02, 6.29, 0.88], [9.48, 6.12, 1.53], [0.68, 8.5, 5.03], [9.63, 4.59, 8.37], [2.83, 3.95, 4.77], [3.13, 1.15, 0.38], [8.43, 4.51, 6.01], [9.64, 6.76, 4.15], [7.31, 5.93, 3.28], [5.73, 1.68, 10.66], [9.96, 8.65, 0.37], [4.02, 9.42, 0.06], [2.74, 6.05, 6.16], [7.49, 1.18, 6.08], [4.01, 9.98, 8.06], [2.09, 2.06, 6.89], [2.53, 4.06, 2.14], [2.54, 10.25, 2.15], [8.17, 7.16, 10.3], [7.6, 7.81, 7.73], [7.19, 10.37, 10.56], [6.79, 2.71, 4.06], [6.46, 3.13, 7.64], [0.8, 2.69, 3.44], [9.81, 6.82, 6.91], [10.32, 1.68, 6.49], [3.87, 6.07, 8.74], [5.86, 7.47, 1.53], [1.36, 9.78, 0.02], [10.7, 6.34, 10.08], [3.16, 9.19, 5.64], [5.7, 9.83, 6.01], [1.79, 0.12, 4.42], [1.42, 4.59, 8.82], [10.38, 0.66, 0.98], [5.24, 5.14, 5.58], [8.27, 2.11, 9.82], [10.7, 9.67, 2.64], [1.95, 7.83, 8.02], [0.2, 4.71, 5.97], [4.79, 1.53, 6.46], [9.77, 9.33, 8.03], [8.06, 8.32, 2.46]], "Si": [[3.2, 6.98, 7.59], [4.18, 2.13, 10.39], [2.38, 3.09, 3.44], [7.05, 1.05, 9.95], [8.97, 5.8, 3.09], [9.62, 7.08, 0.23], [3.11, 0.23, 3.44], [2.65, 5.73, 2.34], [5.85, 9.77, 4.41], [3.77, 5.33, 5.02], [4.37, 9.23, 6.73], [0.8, 1.17, 7.34], [6.29, 1.62, 7.11], [0.02, 4.79, 9.55], [1.64, 9.65, 5.49], [9.02, 8.26, 7.07], [2.84, 10.36, 0.57], [9.64, 5.21, 6.76], [0.0, 9.88, 1.05], [7.58, 1.39, 4.37], [7.06, 7.07, 9.06], [6.74, 7.46, 2.85], [3.66, 2.23, 7.4]]}}, "density": {"method": "The volume that VASP's r²SCAN+rVV10 gave after the learned potential's quench.", "known_error": "It was 4% from the measured density (root mean square) in 45 oxide glasses and dense films.", "g_per_cm3": 2.68}, "thermal_conductivity": {"method": "Calculated by the harmonic theory of Allen and Feldman, in r²SCAN+rVV10 without spin, by our plane-wave PAW DFT code. That relaxed the cell's atoms again at its volume, to 0.003 eV/Å, and found its force constants by perturbation theory, at 500 eV and Γ. They were interpolated to 4×4×4 wavevectors, with the long-ranged forces of the Born charges. A mode's diffusivity sums its couplings to the others by the heat flux, and we gave that sum's delta function a Gaussian's standard deviation of 1.4 meV, which is four spacings of the lower half of the modes. The modes have Bose–Einstein statistics, and the structure is frozen at every temperature. Anharmonicity, the long free paths of sound waves, any electrons' heat and a film's interfaces are left out.", "known_error": "It usually reads low, and it failed its check on films. For about 55 bulk oxide glasses at room temperature, it gave a median 0.8 of the measured value, and 0.65 to 1.1 for eight in ten. About a quarter of those were measured as diffusivities, which we multiplied by our own heat capacities. For 19 oxide and nitride films the median was 0.8 too, but that range was 0.5 to 1.6, and it predicted the changes between one laboratory's films no better than assuming none. In–Zn and In–Ga–Zn oxides read 0.45 to 0.75, and no oxide of Hf or Zr could be checked. Other temperatures are nearly unchecked, and the cold values can be much lower still, as Si₃N₄'s was at 100 K.", "at_300_k_w_per_m_k": 1.02, "along_x_y_and_z_at_300_k_w_per_m_k": [0.992, 1.08, 0.985], "by_temperature_w_per_m_k": {"100 K": 0.488, "150 K": 0.7, "200 K": 0.845, "250 K": 0.946, "300 K": 1.02, "400 K": 1.11, "500 K": 1.17, "600 K": 1.21}}, "dielectric_response": {"method": "Perturbation theory in r²SCAN+rVV10 by our DFT code, on a shifted 2×2×2 mesh, with the ions' part from the harmonic modes at Γ. One soft mode can dominate that part in a cell.", "known_error": "These weren't themselves checked against measurements. In 356 oxide cells both constants were a median 2% above those of a method in VASP, whose static constant erred by about 25% against measured oxides. That one was 1.6 to 1.8 times too high for five of nine films with much La or Zr, and only 0.4 to 0.6 of the four highest measured constants, those of Nb₂O₅, SrTa₂O₆, LaLuO₃ and a bismuth borate.", "electronic_dielectric_constant": 2.48, "static_dielectric_constant": 6.99, "mean_born_charges_e": {"Mg": 2.04, "O": -1.67, "Si": 3.09}}, "run_times": ["r²SCAN+rVV10 relaxation, perturbation theory with a field and Allen–Feldman sums in our DFT code (101 atoms): 378 s on 16 vCPUs (AMD EPYC)."]}